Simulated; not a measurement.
{"formula": "CuSCN", "space_group": "P6_3mc", "property": "surface energy and band edges", "of": {"face": "(2 1 -3 0)", "termination": "CuSCN, with CuSCN at 0.83 Å beneath it as cut"}, "method": {"name": "r²SCAN on a slab, with HSE06 for the band edges that are marked so", "program": "dft", "known_error": "In our tests on ten faces, ionisation energies were on average 0.4 eV off in HSE06 and 0.8 in r²SCAN, and up to 1.1 and 1.7 too low (MgO), and seven faces' affinities 0.3 and 0.4 eV off on average, and up to 0.9 and 1.2; the surface energy is untested."}, "notes": ["The cut breaks 7.3 Cu–S (2.31 Å) bonds per nm², for the two new faces together.", "The slab is bare and stoichiometric. A learned potential (PET-OMat) chose its cut and starting positions, from which r²SCAN relaxed it, with its middle held. A reconstruction may have been missed.", "The remaining notes are on the crystal's structure and ground state.", "r²SCAN puts Cu's and Ag's filled d levels too high, so such a compound's gap is typically 0.6 to 1.1 eV too narrow, and can close."], "caution": "Some of these results are doubtful; see the notes after them.", "structure": {"cell": {"a": 3.789, "c": 10.915}, "sites": [["Cu", "2b", "1/3", "2/3", 0], ["C", "2b", "1/3", "2/3", 0.2793], ["N", "2b", "1/3", "2/3", 0.1726], ["S", "2b", "1/3", "2/3", 0.4315]], "relaxed_in": "r²SCAN", "starting_structure": "a calculated one from the Materials Project", "slab": {"atoms": 112, "thickness_A": 17.4, "surface_cell": {"a": 10.02, "b": 10.91, "gamma": 90.0}}}, "values": {"surface_energy_J_per_m2": 0.22, "ionisation_energy_eV": 5.13, "electron_affinity_eV": 2.96, "ionisation_energy_hse06_eV": 5.8, "electron_affinity_hse06_eV": 2.6, "gap_at_face_eV": 2.17, "tensile_surface_stress_averaged_over_directions_N_per_m": -0.3, "outer_atoms_move_out_from_slab_middle_A": {"Cu": -1.03, "C": -0.01, "N": -0.19, "S": 0.27}}, "measured": ["Measured on CuSCN (beta-CuSCN, P63mc): ionisation energy 5.72 eV (film, synchrotron photoelectron spectroscopy)."], "ground_state": {"method": "r²SCAN", "program": "dft", "energy_above_hull_meV_per_atom": 286, "magnetic_order": "none"}, "notes_on_the_results": {"notes": ["Relaxing moves Cu atoms by up to 1.1 Å, so the values are of a face that has rearranged, and may no longer end as it was cut.", "Another cut of this face gives 0.13 J/m²."]}, "run_times": {"this_property": ["The learned potential PET-OMat, first guess at the structure, which DFT may not use (8 atoms): 8 s on 4 vCPUs (Intel Xeon).", "The learned potential PET-OMat, screening and relaxations of candidate slabs, 3 runs (at most 128 atoms): from 85 s (1 face) to 6.7 min (13 faces) on 16 vCPUs (AMD EPYC), summing to 10 min.", "r²SCAN relaxation in a fixed cell, 3 runs (cell with vacuum, 5 steps): from 65 s (48 atoms, 6 k-points) to 1.7 min (32 atoms, 10 k-points) on 4 vCPUs, summing to 4.5 min.", "r²SCAN single point, 6 runs: from 9 s (8 atoms, 104 k-points) to 1.8 min (72 atoms, 4 k-points, cell with vacuum) on 4 vCPUs, summing to 3.8 min.", "r²SCAN relaxation in a fixed cell, 5 runs (cell with vacuum): from 32 s (72 atoms, 6 k-points, 3 steps) to 1.8 min (112 atoms, 4 k-points, 7 steps) on 16 vCPUs (AMD EPYC), summing to 5.6 min.", "r²SCAN single point, 7 runs (cell with vacuum): from 17 s (48 atoms, 12 k-points) to 40 s (112 atoms, 4 k-points) on 16 vCPUs (AMD EPYC), summing to 3.1 min.", "r²SCAN single point, 2 runs (cell with vacuum): 27 s (32 atoms, 8 k-points) and 33 s (48 atoms, 4 k-points) on 4 vCPUs (AMD EPYC).", "r²SCAN single point with band energies, 4 runs (cell with vacuum): from 66 s (48 atoms, 12 k-points, bands at 21 k-points) to 2.5 min (112 atoms, 4 k-points, bands at 12 k-points) on 16 vCPUs (AMD EPYC), summing to 7.5 min.", "r²SCAN single point with band energies, 2 runs (8 atoms, bands at 1 k-point): 7 s (108 k-points) and 7 s (72 k-points) on 4 vCPUs (AMD EPYC).", "HSE06 single point with band energies (8 atoms, 108 k-points, bands at 2 k-points): 17 s on 16 vCPUs (AMD EPYC).", "HSE06 single point, 4 runs (cell with vacuum): from 53 s (48 atoms, 4 k-points) to 3.6 min (72 atoms, 4 k-points) on 16 vCPUs (AMD EPYC), summing to 8.1 min.", "Together these used 9.9 vCPU-hours.", "These runs were for 4 cuts of its faces together."]}}